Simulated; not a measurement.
{"formula": "GaAlAs2", "space_group": "R3m", "property": "point defect", "of": {"defect": "Al on Ga's site"}, "method": {"name": "HSE06 supercell at one k-point, with the atoms held where r²SCAN left them after a search in PBEsol, and corrected for its size", "program": "VASP 6.6.1, with our DFT code for the band gap and the permittivities, and pydefect 0.10.1 for the correction", "known_error": "This sort of defect wasn't checked systematically, but donors' levels deeper than 0.1 eV were 0.3 eV from measured ones on average, and anion vacancies' 0.5 eV."}, "notes": ["Charges from +2 to −2 were calculated, in a supercell of 48 atoms whose images lie 10.6 Å apart. There, at one mean-value k-point, away from Γ, VASP relaxed twelve defect structures with PBEsol, and then, with r²SCAN, the best at each charge that the defect held. A relaxation stops, often at its first step in the second functional, once it is predicted to gain under 4 meV more in the first or 8 meV in the second, and that gain is counted. One that runs out of steps may have up to 50 meV left. The size correction (after Kumagai and Oba) uses a static permittivity of 11.7 to 11.8 by axis.", "VASP then ran HSE06 on one of the defect's structures and on the perfect cell, with the atoms held. Those are the states that were stable in r²SCAN or might become so, and the hybrid hasn't tested any other charge. The valence-band top is the perfect cell's highest level, moved by r²SCAN's step from its k-point to the true top, and the gap of 1.7 eV is HSE06's by our DFT code.", "An electron that might trap itself beside it wasn't sought. Only the nearest neighbours are listed, so longer bonds may be left out.", "The remaining notes are on the crystal's structure and ground state.", "The gap in r²SCAN is typically 20 to 30% too narrow, by our tests."], "structure": {"cell": {"a": 4.012, "c": 19.652}, "sites": [["Ga", "3a", 0, 0, 0], ["Al", "3a", 0, 0, 0.4995], ["As", "3a", 0, 0, 0.125], ["As", "3a", 0, 0, 0.6247]], "relaxed_in": "r²SCAN", "starting_structure": "a calculated one from the Materials Project"}, "values": {"host_band_gap_eV": 1.72, "stable_charges": [0], "transition_levels": []}, "ground_state": {"method": "r²SCAN", "program": "our DFT code", "energy_above_hull_meV_per_atom": 3, "magnetic_order": "none"}, "notes_on_the_results": {"notes": ["The defect is neutral at every Fermi level, with no level found in the gap. No positive state was found to be stable in the gap. No negative state was found to be stable in the gap.", "Counting from the valence-band top, the study from r²SCAN's energies, in the same gap, has no level in the gap.", "At a charge of 0, it has 4 As at 2.45 Å, where Ga had 4 As at 2.46 Å."]}, "run_times": {"this_property": ["Our DFT code, r²SCAN single point (4 atoms, 108 k-points): 4 s on 4 vCPUs (AMD EPYC).", "Our DFT code, HSE06 single point with band energies (4 atoms, 196 k-points, bands at 1 k-point): 27 s on 16 vCPUs (AMD EPYC).", "Our DFT code, r²SCAN single point with band energies (4 atoms, 196 k-points, bands at 4 k-points): 8 s on 4 vCPUs (AMD EPYC).", "Our DFT code, r²SCAN DFPT Γ-point phonons, permittivity and Born charges with their ground state (4 atoms, 256 k-points, 864-point k-mesh for the density and further k-points of its own for the field's response): 47 s on 4 vCPUs (AMD EPYC 9R45).", "pydefect, finite-size charge corrections, 11 runs: 2 to 3 s each on 4 vCPUs (AMD EPYC), summing to 26 s.", "Its runs, timed or not, include those on the perfect crystal, and the semilocal search for the defect's structures."]}}